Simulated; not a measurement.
{"formula": "C14H10F4I2N6", "space_group": "P2_1/c", "property": "relaxed structure and formation energy", "method": {"name": "r²SCAN+rVV10", "program": "dft", "known_error": "On molecular and organic crystals with hydrogen in our tests, none with a Hubbard U, it put 14 formation energies 0.1 eV per atom below their measured enthalpies, and made volumes 5% too small, on average. Its competing phases and elements may have used any of our builds. Put on one zero, their energies agreed within 0.13 meV per atom in nine of ten, but about one magnetic run in fifty ended in another state."}, "notes": ["The values with spin–orbit coupling rest on a further run, with no atom moved. All the others leave it out.", "The hull is built from a list of measured and predicted phases of these elements, in the same method. Most of those were relaxed by a learned potential and then loosely by DFT, which in a few left the potential's cell as it was.", "The formation energy leaves out zero-point energy, which matters with so much hydrogen, and in our tests those of compounds rich in N–H bonds lay 0.06 to 0.19 eV per atom below their measured enthalpies.", "The cohesive energy is relative to free atoms, and not to free molecules.", "An organic compound can lie far above the hull and still keep, since its bonds change only over high barriers.", "The groups are judged by their atoms' distances, and leave out bonds to metals.", "A label such as C1 counts that element's sites, in the structure's order.", "The formation energy is relative to graphite, H₂ molecules, N₂ molecules, solid I₂ and F₂ molecules.", "Our list of phases has no other structure of this formula, so none was compared.", "In a crystal of molecules, the gap in r²SCAN+rVV10 was typically 35 to 45% narrower than by G₀W₀ in our tests."], "values": {"formation_energy_eV_per_atom": -0.2, "energy_above_hull_meV_per_atom": 331, "cohesive_energy_eV_per_atom": 4.83, "band_gap_eV": 2.83, "gap_is_direct": true, "least_direct_gap_eV": 2.83, "density_g_per_cm3": 2.34, "volume_Å3_per_atom": 11.65, "magnetic_order": "none", "formation_energy_with_spin_orbit_eV_per_atom": -0.199, "band_gap_with_spin_orbit_eV": 2.83, "least_direct_gap_with_spin_orbit_eV": 2.83, "covalent_groups_of_non_metals_per_formula_unit": {"C6F4I2": 1, "C4H5N3": 2}, "dimensions_of_bonding": 0, "is_polar": false, "nearest_neighbours_Å": {"H–N": 1.01, "C–H": 1.08, "C–N": 1.32, "C–F": 1.34, "C–C": 1.38, "C–I": 2.11}, "neighbours": {"C1 and C3": "1 F at 1.34 Å and 2 C at 1.39 Å", "C2": "2 C at 1.39 Å (117° apart) and 1 I at 2.11 Å", "C4, C5 and C6": "1 H at 1.08 to 1.09 Å, 1 N at 1.32 to 1.34 Å and 1 C at 1.38 to 1.42 Å (N–C–C 120 to 123°)", "C7": "2 N at 1.34 and 1.35 Å and 1 C at 1.42 Å", "H1, H2 and H5": "1 C at 1.08 to 1.09 Å", "H3": "1 N at 1.01 Å, facing 1 F at 2.34 Å (N–H···F 116°)", "H4": "1 N at 1.03 Å, facing 1 N at 1.93 Å (N–H···N 178°)", "N1 and N2": "2 C at 1.32 to 1.35 Å (117 to 119° apart)", "N3": "2 H at 1.01 and 1.03 Å (119° apart) and 1 C at 1.34 Å", "I": "1 C at 2.11 Å", "F1 and F2": "1 C at 1.34 Å"}, "lowest_mixture_of_other_formulas": [{"formula": "NH4HF2", "space_group": "Pmna", "share_of_atoms": 0.444, "formation_energy_eV_per_atom": -1.183, "structure_is_from": "the Materials Project"}, {"formula": "C", "share_of_atoms": 0.389}, {"formula": "N2", "space_group": "P4_2/mnm", "share_of_atoms": 0.111, "formation_energy_eV_per_atom": -0.047, "structure_is_from": "the Materials Project"}, {"formula": "I2", "share_of_atoms": 0.056}], "energy_above_that_mixture_meV_per_atom": 331}, "structure": {"cell": {"a": 7.709, "b": 5.561, "c": 19.995, "beta": 101.88}, "sites": [["C", "4e", 0.0254, 0.0824, 0.438], ["C", "4e", 0.0756, 0.1232, 0.5609], ["C", "4e", 0.0991, 0.203, 0.4977], ["C", "4e", 0.2755, 0.7119, 0.7976], ["C", "4e", 0.3095, 0.7338, 0.3666], ["C", "4e", 0.4248, 0.1434, 0.322], ["C", "4e", 0.4599, 0.0876, 0.3927], ["H", "4e", 0.1999, 0.6696, 0.2594], ["H", "4e", 0.2612, 0.5675, 0.3846], ["H", "4e", 0.3984, 0.6088, 0.576], ["H", "4e", 0.4286, 0.6993, 0.0096], ["H", "4e", 0.4721, 0.1894, 0.8039], ["N", "4e", 0.3342, -0.004, 0.2763], ["N", "4e", 0.3999, 0.6199, 0.9142], ["N", "4e", 0.4488, 0.7385, 0.0607], ["I", "4e", 0.1912, 0.1992, 0.1523], ["F", "4e", 0.0542, 0.1687, 0.3787], ["F", "4e", 0.1945, 0.098, 0.9929]], "relaxed_in": "r²SCAN+rVV10", "before_relaxation": {"source": "a measured one from the Crystallography Open Database", "space_group": "P2_1/c", "cell": {"a": 7.901, "b": 5.612, "c": 20.126, "beta": 101.26}, "sites": [["C", "4e", 0.0222, 0.0867, 0.4388], ["C", "4e", 0.0766, 0.1163, 0.5608], ["C", "4e", 0.0968, 0.2007, 0.4981], ["C", "4e", 0.2771, 0.7011, 0.7986], ["C", "4e", 0.3085, 0.745, 0.3665], ["C", "4e", 0.4265, 0.1465, 0.3223], ["C", "4e", 0.4594, 0.0913, 0.3923], ["H", "4e", 0.213, 0.6912, 0.2669], ["H", "4e", 0.2647, 0.5996, 0.3804], ["H", "4e", 0.4074, 0.6266, 0.5749], ["H", "4e", 0.4295, 0.7027, 0.0183], ["H", "4e", 0.4707, 0.2092, 0.8078], ["N", "4e", 0.3368, 0.0038, 0.2767], ["N", "4e", 0.3981, 0.6118, 0.914], ["N", "4e", 0.4485, 0.7397, 0.0616], ["I", "4e", 0.1911, 0.2136, 0.1511], ["F", "4e", 0.0482, 0.1783, 0.3797], ["F", "4e", 0.191, 0.1017, 0.9939]]}}, "measured": ["Measured at 120 K: a = 7.901 Å, b = 5.612 Å, c = 20.126 Å and β = 101.26° (Crystal Growth & Design, 2011; COD 4501217). The relaxed volume is 4.2% smaller. In the measured cell, the relaxed fractional coordinates put every atom but H within 0.09 Å of its measured place, and every H within 0.21 Å. A measured place of H is often rough, above all where it was found with X-rays, which hardly see H and put it too near the atom that it is bonded to."], "notes_on_the_results": {"notes": ["DFT reaches this structure both by itself and after a learned potential has taken the relaxation's first steps. No distortion of lower symmetry was looked for, except any that an order of spins or orbitals brings, so the crystal may be unstable against one.", "The strongest bonds, judged by their lengths, form separate C₆I₂F₄ and C₄H₅N₃ groups, and the shortest contact between those is H–N at 1.93 Å. That joins two of one kind of part, and not parts of different kinds. Between atoms other than H it is N–I at 2.74 Å.", "No moments survive from a start with parallel spins.", "The band gap is direct, at a point near k = (0.5, 0.42, −0.02). Here k is in the reciprocal axes of the conventional cell."]}, "run_times": {"relaxation_and_ground_state": ["The learned potential PET-MAD, first guess at the structure, which DFT may not use (72 atoms): 46 s on 4 vCPUs (AMD EPYC).", "r²SCAN+rVV10 single point, 3 runs (72 atoms): from 8 s (8 k-points) to 28 s (12 k-points, spin-polarised) on 16 vCPUs (Intel Xeon), summing to 62 s.", "r²SCAN+rVV10 relaxation, 5 runs (72 atoms): from 10 s (12 k-points, 2 steps) to 61 s (12 k-points, 15 steps) on 16 vCPUs (Intel Xeon), summing to 2.7 min.", "r²SCAN+rVV10 single point with band energies, 2 runs (72 atoms, 12 k-points): 18 s (bands at 26 k-points) and 42 s (bands at 38 k-points) on 16 vCPUs (Intel Xeon).", "r²SCAN+rVV10+SOC single point with band energies (72 atoms, 8 k-points, bands at 13 k-points): 41 s on 16 vCPUs (Intel Xeon).", "Together these used 90 vCPU-minutes."]}}